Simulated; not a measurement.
{"formula": "BaRhZnGa", "space_group": "R3m", "property": "Bader charges", "method": {"name": "r²SCAN, with Bader's analysis of the density", "program": "our DFT code", "known_error": "In our tests on over 100 crystals, our DFT code's and VASP's mean charges of an element differed by 0.01 e in the median, and by about 0.3 e at most, in perchlorates, where our DFT code's match a calculation with all the electrons."}, "notes": ["A Bader charge is not an oxidation state: in a salt it's usually smaller, and in an alloy it also counts how the atoms share the space.", "Our own script averages the atoms' charges, and gives any maximum of the density on a bond between two like atoms of a non-metal or metalloid to those atoms.", "Electrons between the atoms, as in an electride, count as an atom's unless the density has a maximum there."], "values": {"mean_charges_e": {"Ba": 1.19, "Rh": -1.12, "Zn": -0.09, "Ga": 0.02}, "mean_basin_volumes_Å3": {"Ba": 30.5, "Rh": 25.4, "Zn": 19.7, "Ga": 20.0}}, "structure": {"cell": {"a": 4.384, "c": 17.238}, "sites": [["Ba", "3a", 0, 0, 0], ["Rh", "3a", 0, 0, 0.1867], ["Zn", "3a", 0, 0, 0.8138], ["Ga", "3a", 0, 0, 0.5207]], "relaxed_in": "r²SCAN", "starting_structure": "a calculated one from the Alexandria database"}, "ground_state": {"method": "r²SCAN", "program": "our DFT code", "energy_above_hull_meV_per_atom": 61, "magnetic_order": "none"}, "run_times": {"this_property": ["Our DFT code, r²SCAN single point with Bader charges (4 atoms, 2,560 k-points): 34 s on 4 vCPUs (AMD EPYC)."]}}